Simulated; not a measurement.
{"formula": "NaGdHgF6", "space_group": "P3", "property": "magnetic ground state among collinear orders", "method": {"name": "r²SCAN", "program": "dft", "known_error": "On compounds whose moments are Gd's in our tests, it told rightly whether a magnet has a net moment or is an antiferromagnet in 74 of 88, and gave a net moment to 14 of the 68 antiferromagnets. Its competing phases and elements may have used any of our builds. Put on one zero, their energies agreed within 0.13 meV per atom in nine of ten, but about one magnetic run in fifty ended in another state."}, "notes": ["The moments are spins alone, and a site's is that within a sphere whose radius is about 0.4 of its atom's shortest bond.", "The values with spin–orbit coupling rest on a further run, with no atom moved and the spins started along c. All the others leave it out.", "The gap of a halide in r²SCAN is typically 25 to 35% too narrow, by our tests.", "With spin–orbit coupling a gap in r²SCAN is usually too narrow, so it needn't be nearer the real one than the gap without."], "caution": "Some of these results are doubtful; see the notes after them.", "values": {"magnetic_order": "ferromagnetic", "kind_of_order_is_decided_in_this_method": false, "net_moment_μB_per_formula_unit": 7.0, "magnetisation_T": 0.72, "site_moments_μB": {"Gd": 6.88}, "with_spin_orbit": {"sizes_of_spin_moments_μB": {"Gd": 6.86}, "net_spin_moment_μB_per_formula_unit": 6.97}, "without_it_on_the_same_k_points": {"sizes_of_spin_moments_μB": {"Gd": 6.88}, "net_spin_moment_μB_per_formula_unit": 7.0}, "list_of_orders": [{"order": "spins opposed in all of the Gd–Gd pairs at 3.62 Å and 2/3 at 6.02 Å", "energy_meV_per_magnetic_atom": -0.3}, {"order": "spins opposed in all of the Gd–Gd pairs at 3.62 Å and none at 6.02 Å", "energy_meV_per_magnetic_atom": -0.3}, {"order": "spins opposed in half of the Gd–Gd pairs at 3.62 Å and 2/3 at 6.02 Å", "energy_meV_per_magnetic_atom": -0.1}, {"order": "spins opposed in none of the Gd–Gd pairs at 3.62 Å and 2/3 at 6.02 Å", "energy_meV_per_magnetic_atom": 0.0}, {"order": "parallel spins", "energy_meV_per_magnetic_atom": 0}]}, "structure": {"cell": {"a": 6.024, "c": 3.622}, "sites": [["Na", "1a", 0, 0, 0], ["Gd", "1b", "1/3", "2/3", 0.3232], ["Hg", "1c", "2/3", "1/3", 0.8115], ["F", "3d", 0.0928, 0.4004, 0.8211], ["F", "3d", 0.373, 0.3034, 0.3149]], "relaxed_in": "r²SCAN", "starting_structure": "a calculated one, made by putting other elements into a structure from the Materials Project or the Crystallography Open Database and relaxing it with the learned potential PET-OMat"}, "ground_state": {"method": "r²SCAN", "program": "dft", "energy_above_hull_meV_per_atom": 0}, "notes_on_the_results": {"notes": ["By their coarse meshes of k-points, the list's energies can be several meV off.", "The lowest orders that were compared lie within 1 meV per magnetic atom of each other, so in this method the crystal would order only below about 10 K, if at all, unless other pairs of spins couple more strongly.", "The magnetic order is undecided, since the lowest states are too close to rank with confidence. One of them has opposed spins and no net moment, and the values are for another.", "No state is clearly lower than this one, of those found from six collinear starts. The list's distances and energies, per Gd, are from rougher runs with fewer k-points, on the structure relaxed from parallel spins. With the full k-points, and relaxed only where that promised a gain, the best other state lies 0.3 meV per Gd lower. That is so slight that parallel spins are shown by convention."]}}